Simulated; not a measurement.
{"formula": "CaYAuTe3", "space_group": "Cmcm", "property": "refractive index and optical absorption", "method": {"name": "r²SCAN+rVV10 by independent particles, moved to HSE06's gap, without excitons, local fields, phonons or spin–orbit coupling", "program": "dft", "known_error": "In our tests on 54 crystals with direct gaps over 1.2 eV, it missed the refractive index measured below the gap by 3% on average, while Abbe numbers were about a quarter too high, and absorption near the edge was often only half the measured."}, "notes": ["If p, d or f levels of Au and Te form a band edge, spin–orbit coupling mixes them, which can brighten a weak or forbidden transition, though not one that parity forbids, and can shrink the spread between polarisations.", "The onsets share the error of HSE06's gap. In our tests on 150 semiconductors to which it gave 1 to 4 eV, HSE06 missed the measured gap by 0.3 eV on average, and was up to about 1 eV too narrow in ionic ones.", "Coordinates of k are in the reciprocal axes of the conventional cell.", "The remaining notes are on the crystal's structure and ground state.", "Without spin–orbit coupling, a narrow gap in r²SCAN+rVV10 of a compound of Sb, Te, Hg or Tl can be too wide as well as too narrow.", "With spin–orbit coupling a gap in r²SCAN+rVV10 is usually too narrow, so it needn't be nearer the real one than the gap without."], "caution": "Some of these results are doubtful; see the notes after them.", "structure": {"cell": {"a": 4.254, "b": 14.389, "c": 11.301}, "sites": [["Ca", "4c", 0, 0.2287, 0.25], ["Y", "4a", 0, 0, 0], ["Au", "4c", 0, 0.5304, 0.25], ["Te", "4c", 0, 0.9028, 0.25], ["Te", "8f", 0, 0.3523, 0.5593]], "relaxed_in": "r²SCAN+rVV10", "starting_structure": "a calculated one from the Alexandria database"}, "values": {"refractive_index_at_long_wavelengths": 3.12, "electronic_permittivity": 9.76, "refractive_index_at_589_nm": 3.64, "refractive_index_at_589_nm_by_polarisation": {"along a": 3.44, "along b": 3.76, "along c": 3.72}, "birefringence_at_long_wavelengths": 0.051, "birefringence_at_589_nm": 0.324, "abbe_number": null, "onset_of_direct_absorption_at_1_per_μm_eV": 1.46, "onset_above_band_gap_eV": 0.27, "onset_of_direct_absorption_at_10_per_μm_eV": 2.46, "direct_absorption_at_589_nm_per_μm": 5.3, "efficiency_of_an_ideal_solar_cell_0.5_μm_thick_by_direct_absorption_percent": 24.5}, "ground_state": {"method": "r²SCAN+rVV10", "program": "dft", "energy_above_hull_meV_per_atom": 51, "magnetic_order": "none"}, "notes_on_the_results": {"notes": ["Every transition is moved up by 0.35 eV, which makes the least direct gap 1.31 eV, as in HSE06. The band gap in HSE06 is 1.19 eV, and without phonons nothing is absorbed between the two.", "The transition across r²SCAN+rVV10's least direct gap, at a point near k = (0, 0.67, 0), is weak: its Kane energy 2|p|²/m is 0.20 eV, as a mean over polarisations (0.59 along a, 0.00 along b and 0.00 along c). The first transition at that point whose mean Kane energy is 1 eV or more lies 1.21 eV higher.", "Some polarisation reaches 1 per μm at 1.32 eV, and at 1.87 eV all of them do, a spread of 0.55 eV. By axis, it is first reached at 1.32 eV along a, 1.79 eV along b and 1.87 eV along c.", "Up to 8 eV, the mean ε₂, smoothed by 0.1 eV, has a peak of 15 at 3.6 eV.", "Light of 589 nm lies above the direct gap, so the index there is the real part of a complex one, which we haven't tested and which can change fast with the wavelength. The mean index rises by 0.4740 from 656 to 486 nm, for an Abbe number of 5.6, which doesn't count, since the crystal absorbs at or near those wavelengths.", "Sunlight (AM1.5G) offers 40.4 mA/cm² above the band gap of 1.19 eV, of which a film 500 nm thick on a mirror, with no reflection at its front, absorbs 29.9 by direct transitions. With only the radiative loss of a perfect absorber with that gap, a film's efficiency would be 24.5%.", "Spin–orbit coupling, which is left out, narrows the least direct gap by 0.21 eV, and may move the onsets by as much. The absorption at 589 nm could then be much stronger."]}, "run_times": {"this_property": ["HSE06 single point with band energies, 2 runs (12 atoms, 81 k-points): 35 s (bands at 1 k-point) and 58 s (bands at 4 k-points) on 16 vCPUs (AMD EPYC).", "r²SCAN+rVV10 single point with independent-particle optics (12 atoms, 96 k-points, 170 bands, k·p interpolation between the k-points): 2.8 min on 4 vCPUs (AMD EPYC).", "r²SCAN+rVV10 single point with independent-particle optics (12 atoms, 96 k-points, 1 k-point for the optics, 40 empty bands): 54 s on 4 vCPUs (AMD EPYC).", "Together these used 39 vCPU-minutes."]}}